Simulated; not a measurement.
{"formula": "Ga3AlP4", "space_group": "P-43m", "property": "a dopant's or impurity's charge states, levels and formation energy", "of": {"defect": "interstitial Au"}, "series": ["Guests between the atoms in Ga3AlP4 (P-43m)", "Au between the atoms in different crystals"], "results": {"r²SCAN": {"method": {"name": "r²SCAN supercell at one k-point, searched from several starting structures in PBEsol, corrected for its size, and set against HSE06's band edges, with the energies of the states that are stable or nearly so from a larger supercell of 96 atoms", "program": "VASP 6.6.1 for the supercells and the alignment of the band edges, and our DFT code for the host's permittivities, gap in HSE06 and competing phases, with our own scripts for the search, the relaxations and the size correction", "known_error": "As it's run here, against 10 measured levels of interstitials (all in Si or Ge), this method was 0.08 eV off on average, or 7% of the gap (18% at worst), where guessing mid-gap is 27% off. Any that it didn't find in the gap (2) count as at its edge. That passed our mark. As it's run here, against 33 measured levels of 4d and 5d metals on a site (21 in Si or Ge), this method was 0.18 eV off on average, or 14% of the gap (35% at worst), and mostly too high, where guessing mid-gap is 26% off. Any that it didn't find in the gap (5) count as at its edge. That passed our mark. The tests of the method as it's run here weren't blind: the calculation, and our rules for which values count, were refined after results on those cases had been seen, though nothing was fitted to them. Formation energies were checked only for 8 interstitial 3d metals in Si, and were 0.43 eV (16%) from measured ones on average, and mostly too low.", "formation_energies": "They are VASP's, all raised by 0.01 eV, which is our DFT code's difference from it on single points at a charge of +1, each with its own elements. That is because VASP's PAW files here are lighter."}, "values": {"host_band_gap_in_HSE06_eV": 2.29, "stable_charges": [1, -1], "further_charges_may_be_stable": true, "transition_levels": [{"charges": "+1/-1", "above_valence_band_eV": 1.52, "below_conduction_band_eV": 0.76}], "formation_energy_with_fermi_level_at_valence_band_top_eV": {"+2": 2.17, "+1": 1.85, "0": 3.38, "-1": 4.91}, "formation_energy_with_fermi_level_in_mid_gap_eV": 3.0, "growth_for_these_energies": {"favours_the_defect": "most", "chemical_potentials_from_elements_at_0_K_eV": {"Au": 0.0}, "in_equilibrium_with": ["elemental Au"]}}, "bader_charges": {"method": "Bader's partition of r²SCAN's density in our DFT code, on VASP's structures and spins, in units of e. They are usually much smaller than formal charges.", "by_the_cell's_charge": {"+1": {"guest": -0.41, "nearest_neighbours": [{"element": "Ga", "count": 2, "mean_charge": 0.91, "in_the_perfect_crystal": 0.92}, {"element": "Al", "count": 1, "mean_charge": 2.22, "in_the_perfect_crystal": 2.21}, {"element": "P", "count": 3, "mean_charge": -1.05, "in_the_perfect_crystal": -1.24}]}, "−1": {"guest": -0.33, "nearest_neighbours": [{"element": "Ga", "count": 1, "mean_charge": 0.33, "in_the_perfect_crystal": 0.92}, {"element": "P", "count": 2, "mean_charge": -1.03, "in_the_perfect_crystal": -1.24}]}}}, "second_code": {"method": "Our DFT code repeated the stable states in r²SCAN as single points on VASP's structures and spins, with its own PAW files and its own energies of the elements. It then searched each for a lower electronic state, with the spin free and the atoms held. The structures, the band edges, any change in a larger supercell and any hydrogen-like estimate are taken from the first calculation, so those aren't checked.", "levels_above_valence_band": {"(+1/−1)": {"VASP_eV": 1.52, "dft_eV": 1.53, "difference_as_percent_of_the_gap": 0.3}}, "formation_energy_from_the_elements_in_mid_gap": {"VASP_eV": 2.99, "dft_eV": 3.0, "difference_as_percent": 0.2}, "search_by_charge": {"+1": "It found no state more than 0.05 eV lower.", "−1": "It found no state more than 0.05 eV lower."}}, "g0w0": {"method": "Our DFT code ran G₀W₀ from r²SCAN, without spin–orbit coupling, on the host's own cell, with a k-mesh of 3×3×3, and on the defect's closed shells, with the supercell's 48 sites and one k-point. A closed shell's quasiparticle gives the level with the atoms held, and our own code corrects that for the cell's size, taking its charge as a point. VASP's energy of the relaxation that follows is added where an electron leaves, and subtracted where one arrives. A level that takes several electrons at once is the mean of its steps. These levels weren't converged in the cell's size or checked against measurements, and a d or f level can depend strongly on the functional from which G₀W₀ starts.", "host's_gap_eV": 2.5, "levels": {"(+1/−1)": {"r²SCAN's_level_as_percent_of_HSE06's_gap": 67, "G₀W₀'s_level_above_its_valence_band_eV": 1.68, "as_percent_of_its_gap": 67, "steps": [{"from_charge": 1, "to_charge": 0, "G₀W₀'s_level_with_the_atoms_held_eV": 2.18, "r²SCAN's_relaxation_energy_eV": 0.51, "doubt": "Relaxed from its copy nearest the initial structure, the final state lies 0.06 eV higher in this supercell, so the relaxation energy is unsure by at least that difference.", "change_in_a_larger_supercell_eV": 0.05}, {"from_charge": -1, "to_charge": 0, "G₀W₀'s_level_with_the_atoms_held_eV": 1.35, "r²SCAN's_relaxation_energy_eV": 0.31, "change_in_a_larger_supercell_eV": -0.02}]}}}}, "HSE06": {"method": {"name": "HSE06 supercell at one k-point, with the atoms relaxed from where r²SCAN left them after a search in PBEsol, and corrected for its size, with r²SCAN's changes of energy in a larger supercell of 96 atoms", "program": "Our DFT code, after the semilocal runs in VASP 6.6.1, with our own scripts for the search, the relaxations and the size correction", "known_error": "As it's run here, against 9 measured levels of interstitials (all in Si or Ge), this method was 0.13 eV off on average, or 12% of the gap (28% at worst), where guessing mid-gap is 26% off. Any that it didn't find in the gap (2) count as at its edge. That missed our pass mark, since it lacked over a fifth of the levels. It gave no value for 1 more. As it's run here, against 33 measured levels of 4d and 5d metals on a site (21 in Si or Ge), this method was 0.12 eV off on average, or 10% of the gap (32% at worst), and mostly too high, where guessing mid-gap is 26% off. Any that it didn't find in the gap (6) count as at its edge. That passed our mark. The tests of the method as it's run here weren't blind: the calculation, and our rules for which values count, were refined after results on those cases had been seen, though nothing was fitted to them."}, "values": {"host_band_gap_eV": 2.29, "stable_charges": [1, -1], "further_charges_may_be_stable": true, "transition_levels": [{"charges": "+1/-1", "above_valence_band_eV": 1.58, "below_conduction_band_eV": 0.71}]}}, "DD-RSH-CAM": {"method": {"name": "DD-RSH-CAM supercell at one k-point, with the atoms relaxed from where r²SCAN left them after a search in PBEsol, and corrected for its size, with r²SCAN's changes of energy in a larger supercell of 96 atoms", "program": "Our DFT code, after the semilocal runs in VASP 6.6.1, with our own scripts for the search, the relaxations and the size correction", "known_error": "As it's run here, against 9 measured levels of interstitials (all in Si or Ge), this method was 0.23 eV off on average, or 20% of the gap (54% at worst), and mostly too high, where guessing mid-gap is 26% off. Any that it didn't find in the gap (2) count as at its edge. That missed our pass mark, since it lacked over a fifth of the levels. It gave no value for 1 more. As it's run here, against 31 measured levels of 4d and 5d metals on a site (21 in Si or Ge), this method was 0.17 eV off on average, or 13% of the gap (32% at worst), and mostly too high, where guessing mid-gap is 25% off. Any that it didn't find in the gap (6) count as at its edge. That passed our mark. It gave no value for 2 more. The tests of the method as it's run here weren't blind: the calculation, and our rules for which values count, were refined after results on those cases had been seen, though nothing was fitted to them."}, "values": {"host_band_gap_eV": 2.37, "stable_charges": [1, -1], "further_charges_may_be_stable": true, "transition_levels": [{"charges": "+1/-1", "above_valence_band_eV": 1.67, "below_conduction_band_eV": 0.71}]}}}, "formation_energy_from_the_elements_in_mid_gap": {"about": "The guest comes from its element at 0 K, and any atom that it replaces returns to its own, so no compound limits their chemical potentials. The Fermi level is in the middle of HSE06's gap, and each method has its own lowest charge there. The elements have r²SCAN's structures and magnetic orders in each method, but for weak moments and moves worth under 0.05 eV, and any change that r²SCAN found in a larger supercell is added in each. Unless it's noted otherwise, the r²SCAN and rev-vdW-DF2 values are VASP's, shifted by our DFT code's difference from it on single points in r²SCAN. The HSE06 value comes from the same code and supercells as its levels, with no dispersion forces. The rev-vdW-DF2 value comes from single points in VASP on r²SCAN's structures and spins, at each charge within 0.5 eV of the lowest in r²SCAN. HSE06's and rev-vdW-DF2's formation energies haven't been checked against measurements.", "r²SCAN": {"program": "VASP, shifted towards our DFT code", "charge": 1, "energy_eV": 3.0}, "HSE06": {"program": "our DFT code", "charge": 1, "energy_eV": 2.99, "by_charge_with_fermi_level_at_valence_band_top_eV": {"+1": 1.84, "−1": 4.99}}, "rev-vdW-DF2": {"program": "VASP, shifted towards our DFT code", "charge": 1, "energy_eV": 3.03}, "agreement": {"on_the_sign": "they agree", "spread_eV": 0.04, "spread_as_percent_of_the_mean_size": 1}}, "explaining_quantities": {"about": "These are for the first supercell, and the charges that came out stable, except those whose energy is only an estimate. Each functional relaxes from the last one's structure, and stops once it's predicted to gain under 8 meV more (16 in r²SCAN, after its first step), so distances may be a few hundredths of an Å off its own minimum, or still the last one's. One k-point can split bonds that should be equal, by as much as 6% for a soft centre in a narrow gap, and so a splitting of that size doesn't show a real distortion. A guest's move off its site may be false too. Orbitals are Kohn–Sham ones at the supercell's one k-point, which misses the band edges, and count from that functional's own valence-band top with no correction for the cell's charge, so they aren't transition levels. The nearest atoms needn't all be bonded.", "host_band_edges_on_r²SCAN's_structure_with_the_mean_potentials_aligned": {"r²SCAN": {"valence_band_top_eV": 0.0, "conduction_band_bottom_eV": 1.89}, "HSE06": {"valence_band_top_eV": -0.26, "conduction_band_bottom_eV": 2.03}}, "host_static_permittivity_in_r²SCAN_principal_values": [10.9, 10.9, 10.9], "r²SCAN": {"moments_and_shares": "within VASP's atomic spheres", "by_charge": {"+1": {"nearest_atoms_Å": {"P": [2.39, 2.42, 2.44], "Ga": [2.49, 2.51], "Al": [2.56]}, "largest_move_of_a_host_atom_Å": 0.24, "the_cell's_moment_μB": 0, "highest_filled_orbital": {"eV": -0.44, "percent_on_the_guest": 16}, "lowest_empty_orbital": {"eV": 1.84, "percent_on_the_guest": 14}}, "-1": {"nearest_atoms_Å": {"P": [2.28, 2.32], "Ga": [2.5, 3.18]}, "largest_move_of_a_host_atom_Å": 1.59, "the_cell's_moment_μB": 0, "highest_filled_orbital": {"eV": 0.88, "percent_on_the_guest": 3}, "lowest_empty_orbital": {"eV": 2.13, "percent_on_the_guest": 3}}}}, "HSE06": {"moments_and_shares": "Hirshfeld's and Voronoi's, in our DFT code", "by_charge": {"+1": {"nearest_atoms_Å": {"P": [2.39, 2.42, 2.44], "Ga": [2.49, 2.52], "Al": [2.57]}, "largest_move_of_a_host_atom_Å": 0.25, "the_cell's_moment_μB": 0, "highest_filled_orbital": {"eV": -0.47, "percent_on_the_guest": 8}, "lowest_empty_orbital": {"eV": 2.29, "percent_on_the_guest": 6}}, "-1": {"nearest_atoms_Å": {"P": [2.28, 2.33], "Ga": [2.51, 3.18]}, "largest_move_of_a_host_atom_Å": 1.58, "the_cell's_moment_μB": 0, "highest_filled_orbital": {"eV": 0.98, "percent_on_the_guest": 2}, "lowest_empty_orbital": {"eV": 2.54, "percent_on_the_guest": 3}}}}, "DD-RSH-CAM": {"moments_and_shares": "Hirshfeld's and Voronoi's, in our DFT code", "by_charge": {"+1": {"nearest_atoms_Å": {"P": [2.39, 2.42, 2.44], "Ga": [2.5, 2.52], "Al": [2.57]}, "largest_move_of_a_host_atom_Å": 0.25, "the_cell's_moment_μB": 0, "highest_filled_orbital": {"eV": -0.5, "percent_on_the_guest": 7}, "lowest_empty_orbital": {"eV": 2.43, "percent_on_the_guest": 5}}, "-1": {"nearest_atoms_Å": {"P": [2.29, 2.34], "Ga": [2.52, 3.17]}, "largest_move_of_a_host_atom_Å": 1.58, "the_cell's_moment_μB": 0, "highest_filled_orbital": {"eV": 1.03, "percent_on_the_guest": 2}, "lowest_empty_orbital": {"eV": 2.66, "percent_on_the_guest": 3}}}}}, "structure": {"host": {"relaxed_in": "r²SCAN", "relaxed_by": "our DFT code", "cell": {"a": 5.459}, "sites": [["Ga", "3c", 0, 0.5, 0.5], ["Al", "1a", 0, 0, 0], ["P", "4e", 0.25, 0.25, 0.25]], "starting_structure": "an ordered model of a disordered alloy, made by putting other elements into a structure from the Materials Project or the Crystallography Open Database and relaxing it with the learned potential PET-OMat"}, "defect_in_r²SCAN": {"supercell_vectors_Å": [[-5.459, -5.459, 5.459], [-5.459, 5.459, 5.459], [-5.459, 0.0, -10.919]], "the_16_nearest_atoms_from_the_guest_by_charge_Å": {"+1": [["P", -2.08, 0.79, 0.86], ["P", 0.97, 0.73, -2.1], ["P", 0.96, -2.1, 0.78], ["Ga", -0.56, 2.34, -0.61], ["Ga", -0.55, -0.63, 2.36], ["Al", 2.4, -0.65, -0.62], ["P", -1.85, -1.96, -1.94], ["Al", -3.29, -0.61, -0.61], ["Ga", -0.51, -0.61, -3.37], ["Ga", -0.5, -3.38, -0.59], ["P", 0.88, 3.52, 0.79], ["Ga", 2.23, 2.11, 2.14], ["P", 0.9, 0.76, 3.56], ["P", 3.63, 0.75, 0.81], ["P", -1.91, 3.54, -2.01], ["P", -1.89, -2.02, 3.58]], "-1": [["P", 1.53, -0.52, -1.6], ["P", -1.63, -0.52, 1.57], ["Ga", -1.01, 2.1, 0.93], ["Ga", 2.7, -1.69, 0.06], ["Ga", -0.12, -1.69, -2.77], ["P", 1.3, 2.6, 1.47], ["P", -1.53, 2.6, -1.36], ["Ga", -0.11, -1.74, 2.85], ["Ga", -2.91, -1.74, 0.04], ["P", 1.27, -3.01, 1.42], ["P", -1.47, -3.01, -1.34], ["Al", 2.58, 1.13, 2.77], ["Al", 2.67, 1.14, -2.74], ["Al", -2.83, 1.13, -2.64], ["Al", -2.76, 1.24, 2.7], ["P", 3.96, -0.25, 1.44]]}}}, "notes": {"on all the methods": ["Charges from +3 to −1 were calculated, in a supercell of 48 atoms whose images lie 9.5 Å apart. There, at one mean-value k-point, away from Γ, VASP relaxed 135 defect structures with PBEsol, and then, with r²SCAN, the best at each charge that the defect held. A relaxation stops, often at its first step in the second functional, once it is predicted to gain under 4 meV more in the first or 8 meV in the second (16 after its first step), and that gain is counted. One that runs out of steps may have up to 50 meV left. The size correction (after Kumagai and Oba) uses a static permittivity of 10.9. Of the structures in PBEsol, 96 began from random places, at charges of +2, +1, 0 and −1. An earlier best structure at each such charge was also relaxed further in PBEsol, towards a tolerance of 0.2 meV. Where PBEsol left other forms near the best there, the lowest few were relaxed in r²SCAN too. Last, four in PBEsol began from the best structure of a nearby charge. That stage, with its finds carried to nearby charges, lowered the first supercell's own state by 0.10 eV at +1, 0.26 eV at 0 and 0.94 eV at −1. Since the first supercell's size can decide between close structures, two more of them, at a charge of 0, were relaxed in r²SCAN in a larger one too. No clearly lower state came of that.", "Only its likeliest places and some random ones were calculated, so a lower one may have been missed.", "A guest that takes a host atom's site, and leaves that atom between the others, can count as this defect too, but the search often misses such forms. The values aren't compared with those of the two as separate defects, which may cost less.", "Only the nearest neighbours are listed, so longer bonds may be left out.", "Every value leaves out spin–orbit coupling, which in r²SCAN narrows the host's gap by 0.02 eV (1%). It is strong in the 5d shell of Au, so any level or spin that involves that shell is less sure.", "The host was relaxed with its symmetry kept. On a coarser k-mesh that both codes took, VASP's gap with the supercell's PAW files differs from our DFT code's in HSE06 by +0.000 eV (+0.0%), and in DD-RSH-CAM by +0.007 eV (+0.3%).", "DD-RSH-CAM's share of exact exchange comes from the electronic permittivity in r²SCAN, and wasn't made self-consistent. Fitted to the screening in the random-phase approximation on r²SCAN's bands, its inverse range is 1.25 Å⁻¹.", "The search can still miss a lower structure. In 91 settled defects of a random sample, twelve further random starting structures at each charge that they held lowered the least energy at some Fermi level by over 0.1 eV in 11, in r²SCAN's first supercell. The median of those falls was 0.4 eV (17% of the gap), and the largest 1.9 eV. Counting unstable charges too, 27 of 424 states fell by over 0.1 eV. This record's search had one more round than was tested there, and how often that still misses a structure wasn't measured.", "At a charge of +1 and 0, the search's last stage replaced its earlier state, for a gain of under 0.5 eV. That earlier state could still be the lower in a larger supercell or a hybrid.", "To scale any error here, 0.1 eV is 4.4% of this crystal's gap in HSE06. The tests and other runs of ours that the methods' notes cite mostly used earlier builds of the programs."], "on r²SCAN": ["Aligned by the mean electrostatic potential, HSE06's valence-band top lies 0.26 eV below r²SCAN's, and its conduction-band bottom 0.14 eV above r²SCAN's, whose gap is 1.89 eV with the supercell's settings. Unless it is said below, a deep level stays put while those edges move, so its depth changes by that edge's shift.", "With r²SCAN, VASP also relaxed the states that are stable or nearly so in a larger supercell, of 96 atoms whose images lie 13.4 Å apart, and corrected them likewise. That changed their energies by 0.00 eV at +1, +0.05 eV at 0 and +0.03 eV at −1. The results include those changes, while the structures and the relaxation that follows a capture are the first cell's. Any other charge takes the change of the nearest one that was repeated. Counting from the valence-band top, the first cell alone gave (+1/0) at 1.48 eV; (0/−1) at 1.54 eV.", "The level (+1/−1) takes more than one electron at once, but there the charge 0 lies 0.00 eV higher, so near that a negative U isn't shown.", "At a charge of +1, it has 3 P at 2.39 to 2.44 Å, 2 Ga at 2.50 Å and 1 Al at 2.56 Å. At a charge of −1, it has 2 P at 2.28 to 2.32 Å and 1 Ga at 2.50 Å, and one Ga atom has moved 1.6 Å away from it.", "Of that relaxation, 0.03 eV is the correction for the cell's size, mostly for the ions' polarisation beyond it. The motion and its forces are only those within the cell. By the forces that set off that motion, the phonons' mean energy is 29 meV, and so the Huang–Rhys factor is 11. That makes the band 0.22 eV wide at half its height in the cold, and 0.31 eV at 300 K. The two states' parabolas cross 1.2 eV up, which is the classical barrier to capture without light. Any error in HSE06's gap passes into these energies. That isn't among the levels above, since the state at a charge of 0 misses being stable by 0.00 eV where it comes nearest. In that state, with one unpaired electron and 45% of the atoms' spin on one Ga, it has 2 P at 2.27 to 2.34 Å and 1 Ga at 2.44 Å, and one Ga atom has moved 1.3 Å away from it. Stiff modes rule the phonons' mean energy, so the Huang–Rhys factor is a lower bound. This isn't the light of a transition within Au's own d or f shells, which wasn't calculated. In our tests of an earlier version of this method in GaN, emission peaks were 0.15 to 0.9 eV too low, or 4 to 26% of its gap.", "Where Au has a partly filled d or f shell, its levels are less sure, since r²SCAN misplaces such a shell.", "With the Fermi level at the valence-band top, the formation energy is 3.45 eV at a charge of +3. By these runs that charge is never stable, and in a larger cell the defect may not keep it.", "The chemical potentials rest on energies at 0 K in r²SCAN, by our DFT code, of the elements, the host and any competing phases, each relaxed within its symmetry and searched for lower magnetic states in small cells. Those phases were picked from lists of known and predicted crystals by earlier calculations and learned potentials' estimates, so one may have been missed. Unmeasured cells that seem to be only the host with a little of the guest weren't counted."], "on HSE06": ["Our DFT code then relaxed the perfect cell and five of the defect's structures in HSE06, on the same lattice. The perfect cell's atoms hardly moved. The valence-band top and the gap of 2.29 eV are HSE06's by our DFT code for the crystal's own cell, whose atoms were relaxed likewise, but on a k-mesh and with its symmetry kept. That hardly changed the gap.", "At each structure's end our DFT code searched for a lower electronic state, with the net spin free. The atoms were held in that search, so it can miss a state that is lower only once they have moved. For the states that count it found none more than 0.03 eV lower.", "With r²SCAN, VASP also relaxed the states that are stable or nearly so in a larger supercell, of 96 atoms whose images lie 13.4 Å apart, and corrected them likewise. That changed their energies by 0.00 eV at +1, +0.05 eV at 0 and +0.03 eV at −1. HSE06 wasn't run in that cell, and its energies at those charges are given the same changes. Any other charge takes the change of the nearest one that was repeated.", "As the Fermi level rises through the gap, the defect's charge goes from +1 to −1. (+1/−1) lies 1.58 eV above the valence-band top and 0.71 eV below the conduction-band bottom. It takes more than one electron at once, but there the charge 0 lies 0.05 eV higher, so near that a negative U isn't shown.", "Counting from the valence-band top, the study from r²SCAN's energies, in the same gap, has (+1/−1) at 1.53 eV.", "At a charge of +1, it has 3 P at 2.39 to 2.44 Å, 2 Ga at 2.49 to 2.52 Å and 1 Al at 2.57 Å. At a charge of −1, it has 2 P at 2.28 to 2.33 Å and 1 Ga at 2.51 Å, and one Ga atom has moved 1.6 Å away from it.", "The defect's own relaxation in HSE06 gained 0.01 eV at +3, 0.01 eV at +2, 0.01 eV at +1, 0.01 eV at 0 and 0.00 eV at −1.", "The following capture's numbers are only for information, and aren't settled, since one of its two states isn't counted as stable. At a charge of −1 the defect can capture a hole from the valence-band top, which frees 1.53 eV. The atoms then move, by 4.0 amu^½ Å in mass-weighted distance, and give 0.31 eV to phonons, so the emission peaks at 1.22 eV. Of that relaxation, 0.03 eV is the correction for the cell's size, mostly for the ions' polarisation beyond it. The motion and its forces are only those within the cell. By the forces that set off that motion, the phonons' mean energy is 31 meV, and so the Huang–Rhys factor is 10. That makes the band 0.23 eV wide at half its height in the cold, and 0.31 eV at 300 K. The two states' parabolas cross 1.2 eV up, which is the classical barrier to capture without light. Any error in HSE06's gap passes into these energies. This capture is at the level (0/−1), 1.53 eV above the valence-band top and 0.76 eV below the conduction-band bottom. That isn't among the levels above, since the state at a charge of 0 misses being stable by 0.05 eV where it comes nearest. In that state, with one unpaired electron, it has 2 P at 2.27 to 2.34 Å and 1 Ga at 2.45 Å, and one Ga atom has moved 1.3 Å away from it.", "Where Au has a partly filled d or f shell, its levels are less sure, since its starting structures and spins come from semilocal functionals, and a hybrid too can misplace such a shell."], "on DD-RSH-CAM": ["Our DFT code then relaxed the perfect cell and five of the defect's structures in DD-RSH-CAM, on the same lattice. The perfect cell's atoms moved by up to 0.01 Å, which gained 0.01 eV, and the defect's structures were given the same moves beforehand. The valence-band top and the gap of 2.38 eV are DD-RSH-CAM's by our DFT code for the crystal's own cell, whose atoms were relaxed likewise, but on a k-mesh and with its symmetry kept. That widened the gap by 0.01 eV. DD-RSH-CAM's share of exact exchange falls from 100% at short range to 11% at long range, which is the inverse of the crystal's electronic permittivity, and is half way between at 0.4 Å.", "At each structure's end our DFT code searched for a lower electronic state, with the net spin free. The atoms were held in that search, so it can miss a state that is lower only once they have moved. For the states that count it found none more than 0.03 eV lower.", "With r²SCAN, VASP also relaxed the states that are stable or nearly so in a larger supercell, of 96 atoms whose images lie 13.4 Å apart, and corrected them likewise. That changed their energies by 0.00 eV at +1, +0.05 eV at 0 and +0.03 eV at −1. DD-RSH-CAM wasn't run in that cell, and its energies at those charges are given the same changes. Any other charge takes the change of the nearest one that was repeated.", "As the Fermi level rises through the gap, the defect's charge goes from +1 to −1. (+1/−1) lies 1.67 eV above the valence-band top and 0.71 eV below the conduction-band bottom. It takes more than one electron at once, but there the charge 0 lies 0.05 eV higher, so near that a negative U isn't shown.", "Counting from the valence-band top, the study from r²SCAN's energies, in HSE06's gap of 2.3 eV, has (+1/−1) at 1.53 eV. That puts (+1/−1) 0.76 eV below HSE06's conduction-band bottom.", "At a charge of +1, it has 3 P at 2.39 to 2.44 Å, 2 Ga at 2.50 to 2.52 Å and 1 Al at 2.57 Å. At a charge of −1, it has 2 P at 2.29 to 2.34 Å and 1 Ga at 2.52 Å, and one Ga atom has moved 1.6 Å away from it.", "The defect's own relaxation in DD-RSH-CAM gained 0.01 eV at +3, 0.01 eV at +2, 0.01 eV at +1, 0.01 eV at 0 and 0.01 eV at −1.", "The following capture's numbers are only for information, and aren't settled, since one of its two states isn't counted as stable. At a charge of −1 the defect can capture a hole from the valence-band top, which frees 1.62 eV. The atoms then move, by 3.9 amu^½ Å in mass-weighted distance, and give 0.29 eV to phonons, so the emission peaks at 1.33 eV. Of that relaxation, 0.03 eV is the correction for the cell's size, mostly for the ions' polarisation beyond it. The motion and its forces are only those within the cell. By the forces that set off that motion, the phonons' mean energy is 31 meV, and so the Huang–Rhys factor is 9.2. That makes the band 0.22 eV wide at half its height in the cold, and 0.30 eV at 300 K. The two states' parabolas cross 1.6 eV up, which is the classical barrier to capture without light. Any error in DD-RSH-CAM's gap passes into these energies. This capture is at the level (0/−1), 1.62 eV above the valence-band top and 0.75 eV below the conduction-band bottom. That isn't among the levels above, since the state at a charge of 0 misses being stable by 0.05 eV where it comes nearest. In that state, with one unpaired electron, it has 2 P at 2.28 to 2.35 Å and 1 Ga at 2.45 Å, and one Ga atom has moved 1.3 Å away from it.", "Where Au has a partly filled d or f shell, its levels are less sure, since its starting structures and spins come from semilocal functionals, and a hybrid too can misplace such a shell."]}, "run_times": ["HSE06 single point, with a search for lower states, in our DFT code, 2 runs (48 to 49 atoms): 89 to 117 s each on 8 vCPUs (AMD EPYC, Intel Xeon).", "HSE06 relaxation, with a search for lower states, in our DFT code, 6 runs (48 to 49 atoms): 38 to 597 s each on 8 vCPUs (AMD EPYC, Intel Xeon).", "HSE06 band edges of the host in our DFT code, 2 runs (8 atoms): 6 to 7 s each on 16 vCPUs (AMD EPYC, Intel Xeon).", "HSE06 relaxation of the host's own cell in our DFT code (8 atoms): 9 s on 8 vCPUs (AMD EPYC).", "DD-RSH-CAM single point, with a search for lower states, in our DFT code, 2 runs (48 to 49 atoms): 157 to 272 s each on 8 vCPUs (AMD EPYC, Intel Xeon).", "DD-RSH-CAM relaxation, with a search for lower states, in our DFT code, 6 runs (48 to 49 atoms): 216 to 735 s each on 8 vCPUs (Intel Xeon).", "DD-RSH-CAM band edges of the host in our DFT code, 2 runs (8 atoms): 9 s each on 16 vCPUs (AMD EPYC).", "DD-RSH-CAM relaxation of the host's own cell in our DFT code (8 atoms): 35 s on 8 vCPUs (Intel Xeon).", "HSE06 single point of a reference in our DFT code (1 atoms): 9 s on 8 vCPUs (AMD EPYC).", "r²SCAN single point, with a search for lower states, in our DFT code, 3 runs (48 to 49 atoms): 25 to 48 s each on 8 vCPUs (AMD EPYC).", "r²SCAN single point of a reference in our DFT code (1 atoms): 3 s on 8 vCPUs (AMD EPYC).", "G₀W₀ of the host in our DFT code (8 atoms): 7 s on 16 vCPUs (Intel Xeon).", "G₀W₀ of a doped supercell in our DFT code, 2 runs (49 atoms): 46 to 327 s each on 16 vCPUs (Intel Xeon)."]}